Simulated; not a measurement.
{"formula": "Cs5AgF6", "space_group": "C2/m", "property": "band gap", "method": {"name": "HSE06, without phonons or spin–orbit coupling, but for the values that name the coupling", "program": "dft"}, "notes": ["Coordinates of k are in the reciprocal axes of the conventional cell."], "structure": {"cell": {"a": 7.176, "b": 12.595, "c": 7.128, "beta": 108.86}, "sites": [["Cs", "2a", 0, 0, 0], ["Cs", "4g", 0, 0.3402, 0], ["Cs", "4h", 0, 0.1734, 0.5], ["Ag", "2d", 0, 0.5, 0.5], ["F", "4i", 0.3047, 0, 0.6817], ["F", "8j", 0.2403, 0.1666, 0.2376]], "relaxed_in": "r²SCAN", "starting_structure": "a calculated one from the Alexandria database"}, "values": {"band_gap_eV": 4.95, "gap_type": "indirect, but nearly direct", "valence_top_at": "zone-boundary point k = (0, 1, 0.5)", "conduction_bottom_at": "Γ", "least_direct_gap_eV": 4.97, "least_direct_gap_at": "Γ", "band_gap_with_spin_orbit_eV": 4.91}, "ground_state": {"method": "r²SCAN", "program": "dft", "energy_above_hull_meV_per_atom": 52, "band_gap_eV": 3.69, "magnetic_order": "none"}, "notes_on_the_results": {"notes": ["The gap with spin–orbit coupling is HSE06's, less the 0.04 eV that the coupling takes from the gap in r²SCAN on this structure."], "on_the_method": {"known_error": "In our tests on ten ionic halides to which it gave 4 to 6 eV, HSE06 was 1.1 to 2.6 eV narrower than the measured band gap."}}, "run_times": {"this_property": ["HSE06 single point with band energies (12 atoms, 3×3×3 k-mesh, bands at 6 k-points): 28 s on 16 vCPUs (Intel Xeon).", "r²SCAN+SOC single point with band energies (12 atoms, 36 k-points, with a search for the band edges over many further k-points): 17 s on 16 vCPUs (Intel Xeon).", "Together these used 12 vCPU-minutes.", "Of these, the runs added for a study of the band edges with spin–orbit coupling (methods run: r²SCAN+SOC) used 4.5 vCPU-minutes.", "A calculation may also rest on runs that weren't added for it."]}}